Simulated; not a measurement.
{"formula": "MgZnSi2P4", "space_group": "I-4", "property": "core-level shift in X-ray photoemission", "of": {"line": "Mg 2p", "reference": "magnesium, in space group 194"}, "method": {"name": "r²SCAN without spin–orbit coupling, with a core electron taken out of one atom in a supercell of 64 atoms, and the valence electrons relaxed (ΔSCF). Our own script subtracts the reference crystal's result", "program": "VASP 6.6.1, with our DFT code and pydefect 0.10.1 for a charged supercell's images", "known_error": "In our tests on 31 lines of mostly covalent crystals with a gap and no oxygen or halogen, it missed the measured shifts by 0.3 eV on average, usually too high, and by about 0.9 in diamond, AlN and ZnS, while in ionic oxides most shifts were about 1 eV too high."}, "notes": ["The hole leaves the supercell charged. The screening part includes a correction of +0.22 eV for its periodic images, with the electrons' permittivity of 8.6 to 8.7 that our DFT code gives in r²SCAN.", "Counted from the valence band's top, as the known error's measurements of such crystals are too, a shift tells as much of that top as of the atom's charge. Counted from the Fermi level, as most spectra are, the line would lie higher by up to that top's real distance from the conduction band. The top is r²SCAN's, whose error differs between kinds of state, so a small shift between two crystals with unlike tops may be the functional's.", "A positive shift is a higher binding energy than the reference's. The initial-state part is from the level's depth in the ground state, and the screening part is positive where the hole is screened less well than in the reference. Satellites, vibrations and surfaces are left out.", "The level's depth is from the crystal's own cell, and the screening part from two runs of the supercell with the same settings, with the hole and without. There the hole's atom is a species of its own, and the others may have softer PAW files.", "The reference was calculated at its measured structure.", "The remaining notes are on the crystal's structure and ground state.", "The gap in r²SCAN is typically 20 to 30% too narrow, by our tests."], "values": {"binding_energy_from_the_valence_band_top_eV": 48.81, "binding_energy_shift_eV": -0.69, "initial_state_part_eV": -1.59, "screening_part_eV": 0.89, "counted_from": "the valence band's top", "reference_counted_from": "the Fermi level"}, "structure": {"cell": {"a": 5.525, "c": 10.435}, "sites": [["Mg", "2a", 0, 0, 0], ["Zn", "2c", 0, 0.5, 0.25], ["Si", "2b", 0, 0, 0.5], ["Si", "2d", 0, 0.5, 0.75], ["P", "8g", 0.2201, 0.2413, 0.6289]], "relaxed_in": "r²SCAN", "starting_structure": "a calculated one from the Open Quantum Materials Database"}, "ground_state": {"method": "r²SCAN", "program": "our DFT code", "energy_above_hull_meV_per_atom": 16, "magnetic_order": "none"}, "run_times": {"this_property": ["Our DFT code, r²SCAN DFPT permittivity and Born charges with their ground state (8 atoms, 128 k-points, 128-point k-mesh for the density and further k-points of its own for the field's response): 13 s on 16 vCPUs (AMD EPYC).", "pydefect, image-charge correction: 2 s on 4 vCPUs (AMD EPYC).", "Its runs, timed or not, include those on its reference."]}}